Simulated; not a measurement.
{"formula": "BaSrMgSb2", "space_group": "Cmc2_1", "property": "Pockels effect", "method": {"name": "r²SCAN perturbation theory for χ⁽²⁾, the Raman tensors and the Born charges, and r²SCAN+rVV10 finite displacements for the vibrations at Γ, in a clamped cell at 0 K and at low optical frequency", "program": "The DFT code, with our own scripts for combining those by Veithen, Gonze and Ghosez's formula", "known_error": "In our tests on three crystals whose gaps in r²SCAN are under 1.5 eV, CdSe's r was 0.9 times the measured one, GaAs's 1.4 times, and CuCl's had the wrong sign."}, "notes": ["r is in Voigt's notation, with x, y and z along a, b and c. Symmetry gives the entries that aren't listed, and all change sign in the inverted crystal.", "Each largest value is over all polarisations of the light and directions of the field. The field's sense, which isn't given, is the one that makes r positive, and its parts' signs follow that.", "A field E changes the refractive index n by −n³rE/2.", "The values leave out spin–orbit coupling.", "The remaining notes are on the crystal's structure and ground state.", "Without spin–orbit coupling, a narrow gap in r²SCAN+rVV10 of a compound of Sb, Te, Hg or Tl can be too wide as well as too narrow.", "With spin–orbit coupling a gap in r²SCAN+rVV10 is usually too narrow, so it needn't be nearer the real one than the gap without."], "values": {"largest_r_pm_per_V": 1.86, "largest_n3r_pm_per_V": 45.9, "largest_n3r_over_the_permittivity_along_the_field_pm_per_V": 2.9, "of_the_largest_r": {"light_polarised": "along c", "field": "along c", "electrons_part_pm_per_V": 0.64, "ions_part_pm_per_V": 1.22, "clamped_permittivity_along_the_field": 15.8, "vibrations_that_give_most": [{"frequency_cm-1": 127, "part_pm_per_V": 0.79, "kinetic_energy": "54% on Sr and 42% on Sb"}, {"frequency_cm-1": 167, "part_pm_per_V": 0.68, "kinetic_energy": "84% on Mg and 14% on Sb"}, {"frequency_cm-1": 56, "part_pm_per_V": -0.43, "kinetic_energy": "60% on Ba and 35% on Sb"}]}, "r_pm_per_V": {"r33": 1.86, "r23": -1.72, "r42": -1.17, "r13": -0.86, "r51": 0.26}, "electrons_parts_pm_per_V": {"r33": 0.64, "r23": -0.38, "r42": -0.38, "r13": 0.38, "r51": 0.4}, "ions_parts_pm_per_V": {"r33": 1.22, "r23": -1.35, "r42": -0.79, "r13": -1.24, "r51": -0.15}, "refractive_indices_for_light_polarised": {"along a": 2.984, "along b": 2.937, "along c": 2.915}}, "structure": {"cell": {"a": 4.859, "b": 18.619, "c": 7.819}, "sites": [["Ba", "4a", 0, 0.2013, 0], ["Sr", "4a", 0, 0.0248, 0.3027], ["Mg", "4a", 0, 0.4072, 0.1441], ["Sb", "4a", 0, 0.1652, 0.5544], ["Sb", "4a", 0, 0.4401, 0.5157]], "relaxed_in": "r²SCAN+rVV10", "starting_structure": "a calculated one, made by putting other elements into a structure from the Materials Project or the Crystallography Open Database and relaxing it with the learned potential PET-OMat"}, "ground_state": {"method": "r²SCAN+rVV10", "program": "dft", "energy_above_hull_meV_per_atom": 0, "magnetic_order": "none"}, "notes_on_the_results": {"notes": ["The electrons' response keeps r²SCAN's own gap, which is about 0.9 eV on its k-mesh, though a mesh can miss the band edges. The cell is clamped, as above its acoustic resonances, so the part that a piezoelectric strain adds is left out.", "The product n³r is largest for about the same light and field as r.", "The ratio of n³r to the clamped permittivity along the field is largest for about the same light and field as r."]}, "run_times": {"this_property": ["r²SCAN DFPT Raman tensors and χ⁽²⁾ with their ground state (10 atoms, 75 k-points, 600-point k-mesh for the density and further k-points of its own for the field's response): 8.4 min on 16 vCPUs (AMD EPYC).", "r²SCAN+rVV10 finite-difference Γ-point phonons with their ground state (10 atoms, 80 k-points): 1.7 min on 16 vCPUs (AMD EPYC).", "r²SCAN DFPT permittivity and Born charges with their ground state (10 atoms, 80 k-points, further k-points of its own for the field's response): 88 s on 16 vCPUs (AMD EPYC).", "Together these used 3.1 vCPU-hours."]}}